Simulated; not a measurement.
{"formula": "Y2Co3Sn5", "space_group": "Cmc2_1", "property": "Mössbauer parameters", "of": {"nucleus": "119Sn"}, "method": {"name": "r²SCAN", "program": "dft", "known_error": "In our tests its isomer shifts missed 27 measured ones by 0.12 mm/s on average, and its splittings were typically a quarter off, and too large for tin(II)."}, "notes": ["The parameters are for atoms at rest. Velocities are for the γ ray of 23.87 keV. The splitting has the sign of eQVzz, for the excited level's tabulated quadrupole moment Q of −132 mb (Stone, IAEA, INDC(NDS)-0833, 2021). A site's number counts its element's sites in the structure's order.", "The hyperfine field rests on the calculated magnetic order, leaves out its orbital and dipolar parts, and isn't given as a value. At Sb in Pd₂MnSb it was 15% too large (Phys. Rev. C 13, OSTI 7362589).", "The isomer shift is against CaSnO₃ or SnO₂, from the density at the nucleus by a straight line that is fitted to the measured shifts of 27 sites. How well it ranks similar crystals hasn't been tested.", "Spin–orbit coupling is left out, which can move the gradients at and beside Sn. In our tests it moved some heavy elements' by next to nothing, and Bi's in Bi₂Se₃ by over half.", "The gradients are those of the magnetic state, whose order, uneven filling of the orbitals or slight distortion can give a site a gradient or an asymmetry that the structure's symmetry forbids.", "Where the asymmetry is near 1, the signs and Vzz's axis say little.", "The remaining notes are on the crystal's structure and ground state.", "r²SCAN puts the magnetic metals Cr, Fe and Co too low in energy beside many of their compounds, so one that has been made can seem unstable, most of all where that element is among its competing phases.", "r²SCAN can give a metal moments that are too large, or that the real one lacks, and can choose the wrong order."], "caution": "The crystal's structure or ground state is in some doubt; see the notes after the results.", "values": {"sites": {"Sn1": {"isomer_shift_mm_per_s": 1.9, "quadrupole_splitting_mm_per_s": -1.89, "Vzz_1e21_V_per_m2": 22.3, "asymmetry": 0.4, "Vzz_axis": "at 86° to its shortest bond (to Co)", "contact_hyperfine_field_T": null}, "Sn2": {"isomer_shift_mm_per_s": 1.77, "quadrupole_splitting_mm_per_s": -0.84, "Vzz_1e21_V_per_m2": 9.99, "asymmetry": 0.31, "Vzz_axis": "towards a neighbouring Co", "contact_hyperfine_field_T": null}, "Sn3": {"isomer_shift_mm_per_s": 1.87, "quadrupole_splitting_mm_per_s": -1.06, "Vzz_1e21_V_per_m2": 12.7, "asymmetry": 0.21, "Vzz_axis": "at 89° to its shortest bond (to Co)", "contact_hyperfine_field_T": null}, "Sn4": {"isomer_shift_mm_per_s": 1.9, "quadrupole_splitting_mm_per_s": 1.16, "Vzz_1e21_V_per_m2": 12.1, "asymmetry": 0.98, "contact_hyperfine_field_T": null}, "Sn5": {"isomer_shift_mm_per_s": 1.66, "quadrupole_splitting_mm_per_s": -0.76, "Vzz_1e21_V_per_m2": 9.09, "asymmetry": 0.24, "Vzz_axis": "towards a neighbouring Co", "contact_hyperfine_field_T": null}}, "mean_isomer_shift_mm_per_s": 1.82}, "structure": {"cell": {"a": 4.264, "b": 25.959, "c": 7.134}, "sites": [["Y", "4a", 0, 0.0258, 0], ["Y", "4a", 0, 0.3273, 0.0161], ["Co", "4a", 0, 0.1062, 0.7414], ["Co", "4a", 0, 0.2776, 0.5236], ["Co", "4a", 0, 0.4502, 0.778], ["Sn", "4a", 0, 0.0943, 0.377], ["Sn", "4a", 0, 0.2036, 0.8127], ["Sn", "4a", 0, 0.2133, 0.2335], ["Sn", "4a", 0, 0.3785, 0.4966], ["Sn", "4a", 0, 0.4514, 0.1653]], "relaxed_in": "r²SCAN", "starting_structure": "a calculated one from the Alexandria database"}, "ground_state": {"method": "r²SCAN", "program": "dft", "energy_above_hull_meV_per_atom": 83, "magnetic_order": "antiferromagnetic"}, "notes_on_the_results": {"notes": ["At Sn1 the calculation gives a contact hyperfine field of size 0.9 T.", "At Sn2 the calculation gives a contact hyperfine field of size 1.9 T.", "At Sn3 the calculation gives a contact hyperfine field of size 1.2 T.", "At Sn4 the asymmetry is so near 1 that the quadrupole splitting and Vzz have no sign.", "At Sn4 the calculation gives a contact hyperfine field of size 2.5 T.", "At Sn5 the calculation gives a contact hyperfine field of size 4.5 T.", "By Löwdin's projections, Sn1's valence shell holds 1.40 s and 2.91 p electrons, of which the p orbital along the axis of Vzz holds 0.81 electrons, and the two across it 1.05 each on average; Sn3's valence shell holds 1.39 s and 2.81 p electrons, of which the p orbital along the axis of Vzz holds 0.85 electrons, and the two across it 0.98 each on average; Sn4's valence shell holds 1.45 s and 2.74 p electrons, of which the p orbital along the axis of Vzz holds 0.82 electrons, and the two across it 0.96 each on average. These counts move charge from anions to cations, so they compare only between sites with like neighbours, and to about 0.03 electron. In our tests such counts followed large changes of a gradient, but not always those of about 10%. In a few test crystals an s electron was worth about +3.6 mm/s of shift, and a p electron −0.4.", "The remaining notes are on the crystal's structure and ground state.", "Learned potentials relaxed some other structures of this formula and put them higher, and DFT didn't calculate them, so one may still be lower.", "In its magnetic order, a distortion shifts atoms by up to 0.02 Å, which is averaged out in the structure that is given."]}, "run_times": {"this_property": ["r²SCAN single point with electric field gradients, 2 runs (40 atoms, spin-polarised): 18 min (72 k-points) and 52 min (144 k-points) on 16 vCPUs (Intel Xeon).", "r²SCAN single point (40 atoms, 144 k-points, spin-polarised): 54 min on 16 vCPUs (AMD EPYC).", "Together these used 33 vCPU-hours."]}}